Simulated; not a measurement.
{"formula": "Pb2SiSe4", "space_group": "P2_1/c", "property": "relaxed structure and formation energy", "method": {"name": "r²SCAN+rVV10", "program": "dft", "known_error": "On compounds with a large volume per atom in our tests, it missed measured formation enthalpies by 0.06 eV per atom and volumes by 1.7% on average. Its competing phases and elements may have used any of our builds. Put on one zero, their energies agreed within 0.13 meV per atom in nine of ten, but about one magnetic run in fifty ended in another state."}, "notes": ["A learned potential took the relaxation's first steps, and DFT finished it. No distortion of lower symmetry was looked for, except any that an order of spins or orbitals brings, so the crystal may be unstable against one.", "The values with spin–orbit coupling rest on a further run, with no atom moved. All the others leave it out. In our tests on four compounds of Pb, formation energies lay 0.12 eV per atom below measured enthalpies on average without the coupling, and 0.03 below with it.", "The hull is built from a list of measured and predicted phases of these elements, in the same method. Most of those were relaxed by a learned potential and then loosely by DFT, which in a few left the potential's cell as it was.", "Without spin–orbit coupling, which lowers free atoms of Tl, Pb, Bi and Po, the cohesive energy is too high.", "A label such as Pb1 counts that element's sites, in the structure's order.", "The formation energy is relative to fcc Pb, diamond Si and trigonal Se.", "Our list of phases has no other structure of this formula, so none was compared.", "Without spin–orbit coupling, the gap in r²SCAN+rVV10 of a compound of Pb, Bi or Po can be far wider than the real one, as it is in PbTe and Bi₂Te₃.", "With spin–orbit coupling a gap in r²SCAN+rVV10 is usually too narrow, so it needn't be nearer the real one than the gap without."], "caution": "Some of these results are doubtful; see the notes after them.", "structure": {"cell": {"a": 8.557, "b": 7.135, "c": 13.696, "beta": 108.06}, "sites": [["Pb", "4e", 0.0552, 0.1541, 0.3718], ["Pb", "4e", 0.4422, 0.6469, 0.1347], ["Si", "4e", 0.2023, 0.2422, 0.1438], ["Se", "4e", 0.0701, 0.7386, 0.9457], ["Se", "4e", 0.2543, 0.527, 0.7364], ["Se", "4e", 0.2704, 0.0246, 0.7635], ["Se", "4e", 0.3686, 0.2331, 0.5422]], "relaxed_in": "r²SCAN+rVV10", "before_relaxation": {"source": "a measured one from the Crystallography Open Database", "space_group": "P2_1/c", "cell": {"a": 8.567, "b": 7.074, "c": 13.616, "beta": 108.35}, "sites": [["Pb", "4e", 0.0543, 0.1581, 0.3715], ["Pb", "4e", 0.4398, 0.6479, 0.1328], ["Si", "4e", 0.2037, 0.24, 0.1449], ["Se", "4e", 0.0687, 0.7398, 0.9443], ["Se", "4e", 0.2563, 0.5274, 0.7397], ["Se", "4e", 0.2737, 0.0221, 0.764], ["Se", "4e", 0.3668, 0.2374, 0.542]]}}, "values": {"formation_energy_eV_per_atom": -0.615, "energy_above_hull_meV_per_atom": 0, "cohesive_energy_eV_per_atom": 3.73, "band_gap_eV": 1.87, "gap_is_direct": false, "least_direct_gap_eV": 1.91, "density_g_per_cm3": 6.34, "volume_Å3_per_atom": 28.39, "magnetic_order": "none", "formation_energy_with_spin_orbit_eV_per_atom": -0.553, "band_gap_with_spin_orbit_eV": 1.62, "least_direct_gap_with_spin_orbit_eV": 1.64, "dimensions_of_bonding": 3, "is_polar": false, "nearest_neighbours_Å": {"Si–Se": 2.27, "Pb–Se": 2.89}, "neighbours": {"Pb1": "7 Se at 2.97 to 3.54 Å [1 more Se at 4.21 Å]", "Pb2": "7 Se (3 at 2.89 to 2.98 and 4 at 3.36 to 3.49 Å)", "Si": "4 Se (1 at 2.27 and 3 at 2.28 Å) [SiSe₄ tetrahedron, angles 105 to 113°]", "Se1": "1 Si at 2.28 Å and 3 Pb (1 at 2.97, 1 at 3.07 and 1 at 3.49 Å)", "Se2 and Se3": "1 Si at 2.27 to 2.28 Å and 4 Pb at 2.89 to 3.54 Å", "Se4": "1 Si at 2.28 Å and 3 Pb (1 at 2.98, 1 at 3.01 and 1 at 3.36 Å)"}, "shortest_distances_of_other_pairs_Å": {"Pb–Si": 3.57}, "lowest_mixture_of_other_formulas": [{"formula": "PbSe", "space_group": "Fm-3m", "share_of_atoms": 0.571, "formation_energy_eV_per_atom": -0.669, "structure_is_from": "the Materials Project"}, {"formula": "SiSe2", "space_group": "P2_1/c", "share_of_atoms": 0.429, "formation_energy_eV_per_atom": -0.504, "structure_is_by_analogy": true}], "energy_above_that_mixture_meV_per_atom": -16}, "measured": ["Measured at an unlisted temperature: a = 8.567 Å, b = 7.074 Å, c = 13.616 Å and β = 108.35° (Iglesias and Steinfink, Journal of Solid State Chemistry 6, 93, 1973; COD 1527566). The relaxed volume is 1.5% larger. In the measured cell, the relaxed fractional coordinates put every atom within 0.05 Å of its measured place.", "Measured: volume 27.97 Å³/atom (diffraction)."], "notes_on_the_results": {"notes": ["Through its 7 Se, Pb1 shares faces with 2 Pb, edges with 4 Pb and 3 Si, and corners with 4 Pb and 1 Si. Through its 7 Se, Pb2 shares faces with 2 Pb, edges with 4 Pb and 2 Si, and corners with 4 Pb and 3 Si. Through its 4 Se, Si shares edges with 5 Pb, and corners with 4 Pb.", "The SiSe₂ in the mixture lies 15 meV per atom below a measured form, which is in space group Ibam (COD 2107125).", "No moments survive from a start with parallel spins.", "The band gap is indirect, from a point near k = (0.53, 0.18, −0.27) to Γ. The least direct gap lies at Γ. Here k is in the reciprocal axes of the conventional cell.", "Its band edges weren't searched for again with spin–orbit coupling, so its gap with that may be too wide."]}, "run_times": {"relaxation_and_ground_state": ["r²SCAN+rVV10 single point, 2 runs (28 atoms, 12 k-points): 28 s and 37 s (spin-polarised) on 4 vCPUs (Intel Xeon 6975P-C).", "r²SCAN+rVV10 relaxation, 2 runs (28 atoms): 20 s (12 k-points, 9 steps) and 22 s (48 k-points, 2 steps) on 16 vCPUs.", "r²SCAN+rVV10 single point with band energies, 2 runs (28 atoms, 12 k-points): 3 s (bands at 15 k-points) and 4 s (bands at 59 k-points) on one H100 GPU.", "r²SCAN+rVV10 single point with band energies (28 atoms, 12 k-points, bands at 26 k-points): 59 s on 4 vCPUs (Intel Xeon 6975P-C).", "r²SCAN+rVV10+SOC single point with band energies (28 atoms, 12 k-points, bands at 11 k-points): 53 s on 16 vCPUs (Intel Xeon).", "Together these used 34 vCPU-minutes and 7 s of an H100."]}}